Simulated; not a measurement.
{"formula": "Hf4CoCu3", "space_group": "Pmm2", "property": "plasma frequency and Fermi velocity", "method": {"name": "r²SCAN", "program": "The DFT code and BoltzTraP2 26.3.1", "known_error": "In our tests on 28 metals, its plasma frequencies missed the measured ones by 13% in the median and were mostly too high, most of all in the magnets Fe and FeSn, at 1.7 and 2.6 times the measured."}, "notes": ["BoltzTraP2 interpolated the bands from 2552 irreducible k-points. The sums over the Fermi surface are at 300 K, without spin–orbit coupling. The plasma frequency is Drude's, unscreened. All electrons are taken to have one mean free path λ, which isn't calculated. Correlations that make electrons heavier are left out.", "These are the figures of the magnetic order that is given, and can change much with that order.", "The remaining notes are on the crystal's structure and ground state.", "r²SCAN puts the magnetic metals Cr, Fe and Co too low in energy beside many of their compounds, so one that has been made can seem unstable, most of all where that element is among its competing phases.", "r²SCAN can give a metal moments that are too large, or that the real one lacks, and can choose the wrong order."], "values": {"plasma_frequency_eV": 2.42, "rms_fermi_velocity_1e5_m_per_s": 2.33, "resistivity_times_mean_free_path_1e-16_ohm_m2": 21.8, "lowest_plasma_frequency_eV": 1.91, "highest_plasma_frequency_eV": 3.08, "resistivity_times_mean_free_path_along_best_axis_1e-16_ohm_m2": 15.0, "resistivity_times_mean_free_path_along_worst_axis_1e-16_ohm_m2": 33.4}, "structure": {"cell": {"a": 3.218, "b": 4.151, "c": 9.966}, "sites": [["Hf", "1a", 0, 0, 0], ["Hf", "1b", 0, 0.5, 0.3032], ["Hf", "1c", 0.5, 0, 0.5197], ["Hf", "1d", 0.5, 0.5, 0.7981], ["Co", "1a", 0, 0, 0.7385], ["Cu", "1b", 0, 0.5, 0.5772], ["Cu", "1c", 0.5, 0, 0.2318], ["Cu", "1d", 0.5, 0.5, 0.0794]], "relaxed_in": "r²SCAN", "starting_structure": "a calculated one from the Alexandria database"}, "ground_state": {"method": "r²SCAN", "program": "dft", "energy_above_hull_meV_per_atom": 61, "magnetic_order": "antiferromagnetic"}, "notes_on_the_results": {"notes": ["The plasma frequency is 3.08 eV along a, 2.10 along b and 1.91 along c, with a root mean square of 2.42. On their own k-mesh, these sums have 0.69 states per eV and atom at the Fermi level.", "The resistivity times λ is 15.0 × 10⁻¹⁶ Ω m² along a, 24.2 along b and 33.4 along c, with a harmonic mean of 21.8."]}, "run_times": {"this_property": ["r²SCAN single point with band energies, 19 runs (16 atoms, 336 k-points, spin-polarised): from 78 s (bands at 68 k-points) to 8.5 min (bands at 320 k-points) on 16 vCPUs, summing to 91 min.", "BoltzTraP2, band interpolation and Boltzmann transport, 5 runs (16 atoms, 30 bands): from 5 s (68 irreducible k-points) to 61 s (2,552 irreducible k-points) on 4 vCPUs (AMD EPYC), summing to 88 s.", "Together these used 24 vCPU-hours."]}}